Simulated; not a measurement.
{"formula": "Li2ZrF6", "space_group": "P-31m", "property": "relaxed structure and ground state", "method": {"name": "revPBE", "program": "dft", "in_general": "The crystal is relaxed with density functional theory in a plane-wave PAW code, using revPBE, a GGA functional, with spin. DFT starts from a learned potential's guess (PET-MAD or PET-OMat) where that lies near the starting structure, and from the starting structure too where the guess goes far. A few collinear magnetic orders are tried wherever a moment survives, and the relaxation keeps the starting symmetry unless such an order lowers it. All this is at 0 K, for perfectly ordered crystals, without zero-point energy, spin–orbit coupling, a Hubbard U or long-range dispersion forces."}, "values": {"volume_Å3_per_atom": 12.23, "density_g_per_cm3": 3.31, "formation_energy_eV_per_atom": -3.313, "band_gap_eV": 6.75, "least_direct_gap_eV": 6.8, "magnetic_order": "none"}, "structure": {"cell": {"a": 5.164, "c": 4.765}, "sites": [["Li", "2c", "1/3", "2/3", 0], ["Zr", "1b", 0, 0, 0.5], ["F", "6k", 0.3206, 0, 0.2475]], "relaxed_in": "revPBE", "starting_structure": "a measured one from the Crystallography Open Database", "before_relaxation": {"space_group": "P-31m", "cell": {"a": 4.973, "c": 4.658}, "sites": [["Li", "2c", "1/3", "2/3", 0], ["Zr", "1b", 0, 0, 0.5], ["F", "6k", 0.3276, 0, 0.245]]}}, "measured": ["Measured at an unlisted temperature: a = 4.973 Å and c = 4.658 Å (Brunton, Acta Crystallographica B 29, 2294, 1973; COD 2106851). The relaxed volume is 10.3% larger. In the measured cell, the relaxed fractional coordinates put every atom within 0.04 Å of its measured place."], "notes_on_the_results": {"notes": ["Relaxed Li₂ZrF₆: space group P-31m, 9 atoms in the primitive cell, 12.23 Å³ per atom, 3.31 g/cm³", "Neighbours: Li has 6 F at 2.11 Å [LiF₆ octahedron, angles 86 to 92°]. Zr has 6 F at 2.05 Å [ZrF₆ octahedron]. F has 1 Zr at 2.05 Å and 2 Li at 2.11 Å. The shortest Li–Li distance is 2.98 Å and Li–Zr 3.82 Å.", "Formation energy: −3.313 eV per atom, from bcc Li (space group Im-3m), hcp Zr (space group P6_3/mmc) and F₂ molecules.", "Magnetism: no moments survive from a start with parallel spins.", "Band gap (revPBE): 6.75 eV, indirect, from Γ to M. The least direct gap is 6.80 eV, at a point near k = (0.56, −0.12, 0.18). Here k is in the reciprocal axes of the conventional cell."]}, "run_times": {"this_calculation": ["revPBE single point, 2 runs (9 atoms): 3 s (392 k-points) and 4 s (5×5×5 k-mesh, spin-polarised) on 4 vCPUs (AMD EPYC).", "revPBE relaxation (9 atoms, 5×5×5 k-mesh, 6 steps): 5 s on 4 vCPUs (AMD EPYC).", "revPBE single point with band energies, 3 runs (9 atoms, 96 k-points): from 2 s (bands at 21 k-points) to 3 s (bands at 59 k-points) on 4 vCPUs (AMD EPYC), summing to 8 s.", "Together these used 80 vCPU-seconds."]}}